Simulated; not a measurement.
{"formula": "Li3BiBr6", "space_group": "C2", "property": "band gap", "method": {"name": "HSE06, without phonons or spin–orbit coupling, but for the values that name the coupling", "program": "dft", "known_error": "In our tests on 56 compounds of Tl, Pb or Bi, HSE06 without spin–orbit coupling missed the measured gap by 0.5 eV on average, and was usually too wide."}, "notes": ["HSE06's band edges were sought on its k-mesh, at points where the ground state's bands lie at or near their edges, and where its own levels pointed to a narrower gap. So a place that symmetry doesn't fix is usually taken from those bands, and is only rough.", "The change that spin–orbit coupling makes to the gap is from HSE06 made self-consistent with it.", "In our tests on 16 gaps under 4 eV, HSE06 with the coupling was 0.2 eV narrower than measured on average, and it can be 1 eV narrower in an ionic crystal.", "Coordinates of k are in the reciprocal axes of the conventional cell."], "values": {"band_gap_eV": 4.08, "gap_type": "indirect", "valence_top_at": "near k = (0.22, 0.07, 0.19)", "conduction_bottom_at": "zone-boundary point k = (0, 0, 0.5)", "least_direct_gap_eV": 4.18, "least_direct_gap_at": "near k = (0.13, 0, 0.24)", "band_gap_with_spin_orbit_eV": 3.11, "least_direct_gap_with_spin_orbit_eV": 3.21}, "structure": {"cell": {"a": 6.862, "b": 11.952, "c": 6.796, "beta": 110.05}, "sites": [["Li", "2a", 0, 0, 0], ["Li", "2a", 0, 0.3388, 0], ["Li", "2b", 0, 0.508, 0.5], ["Bi", "2a", 0, 0.6686, 0], ["Br", "4c", 0.246, 0.498, 0.2563], ["Br", "4c", 0.2392, 0.1628, 0.2496], ["Br", "4c", 0.2406, 0.3456, 0.7597]], "relaxed_in": "r²SCAN+rVV10", "starting_structure": "a calculated one, made by putting other elements into a structure from the Materials Project or the Crystallography Open Database and relaxing it with the learned potential PET-OMat"}, "ground_state": {"method": "r²SCAN+rVV10", "program": "dft", "energy_above_hull_meV_per_atom": 5, "band_gap_eV": 3.63, "band_gap_with_spin_orbit_eV": 2.68, "magnetic_order": "none"}, "run_times": {"this_property": ["HSE06 single point with band energies, 2 runs (10 atoms): 8 s (20 k-points, bands at 5 k-points) and 9 s (3×3×3 k-mesh, bands at 8 k-points) on 16 vCPUs (AMD EPYC).", "HSE06+SOC single point with band energies (10 atoms, 20 k-points, bands at 5 k-points): 50 s on 16 vCPUs (AMD EPYC).", "Together these used 18 vCPU-minutes."]}}